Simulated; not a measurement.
{"formula": "HfP2S6", "space_group": "Fdd2", "property": "Raman spectrum", "method": {"name": "harmonic modes at Γ, from force constants by displacements in r²SCAN+rVV10, and Born charges and Raman tensors by perturbation theory in r²SCAN, with Placzek's formula for a powder's areas at 532 nm and 300 K, off resonance", "program": "The DFT code, with our own scripts for the modes, their symmetries and their areas", "known_error": "In our tests on 40 insulators, half of 110 measured Raman lines were met within 1.4%, and nine in ten within 7%; the line of largest area was the one that is measured strongest in 8 of 10 crystals (whose spectra we took from memory), and no efficiency was set against a measured one."}, "notes": ["Strongest means of largest area. Widths aren't calculated, and a narrow line may stand taller.", "Only a few kinds of bond are examined in naming a mode's motion, so it may also stretch others.", "Polar modes are given at their transverse frequencies, with only the Raman area that is scattered within about 15 cm⁻¹ of those. Their longitudinal and oblique waves scatter at other frequencies, and are left out of the lines, the total and the shares.", "The values leave out spin–orbit coupling.", "The remaining notes are on the crystal's structure and ground state.", "The gap in r²SCAN+rVV10 is typically 20 to 30% too narrow, by our tests."], "caution": "Some of these results are doubtful; see the notes after them.", "structure": {"cell": {"a": 7.678, "b": 11.352, "c": 21.563}, "sites": [["Hf", "8a", 0, 0, 0], ["P", "16b", 0.1121, 0.0615, 0.1615], ["S", "16b", 0.0137, 0.2226, 0.9858], ["S", "16b", 0.0091, 0.2254, 0.1694], ["S", "16b", 0.012, 0.2726, 0.331]], "relaxed_in": "r²SCAN+rVV10", "starting_structure": "a calculated one from the Materials Project"}, "values": {"lines_allowed_by_symmetry": 51, "strongest_line_cm-1": 391, "strongest_line_percent_of_area": 34, "strongest_line_efficiency_1e-9_per_cm_per_sr": 940, "total_efficiency_1e-9_per_cm_per_sr": 2800, "lines": [{"frequency_cm-1": 29, "symmetry": "B2", "area_percent_of_strongest": null, "kinetic_energy_and_motion": "S 57%, Hf 30%"}, {"frequency_cm-1": 45, "symmetry": "B1", "area_percent_of_strongest": null, "kinetic_energy_and_motion": "Hf 47%, S 41%"}, {"frequency_cm-1": 66, "symmetry": "B2", "area_percent_of_strongest": "<1", "kinetic_energy_and_motion": "S 50%, Hf 37%"}, {"frequency_cm-1": 76, "symmetry": "B1", "area_percent_of_strongest": 1, "kinetic_energy_and_motion": "S 78%, Hf 15%"}, {"frequency_cm-1": 81, "symmetry": "B1", "area_percent_of_strongest": 1, "kinetic_energy_and_motion": "S 67%, Hf 19%"}, {"frequency_cm-1": 86, "symmetry": "A2", "area_percent_of_strongest": 4, "kinetic_energy_and_motion": "S 76%, Hf 20%"}, {"frequency_cm-1": 88, "symmetry": "B2", "area_percent_of_strongest": 12, "kinetic_energy_and_motion": "S 90%"}, {"frequency_cm-1": 90, "symmetry": "A1", "area_percent_of_strongest": "<1", "kinetic_energy_and_motion": "S 94%"}, {"frequency_cm-1": 111, "symmetry": "B1", "area_percent_of_strongest": "<1", "kinetic_energy_and_motion": "S 56%, Hf 33%"}, {"frequency_cm-1": 115, "symmetry": "A2", "area_percent_of_strongest": 5, "kinetic_energy_and_motion": "Hf 56%, S 42%"}, {"frequency_cm-1": 117, "symmetry": "B2", "area_percent_of_strongest": "<1", "kinetic_energy_and_motion": "S 44%, Hf 42%"}, {"frequency_cm-1": 129, "symmetry": "A2", "area_percent_of_strongest": "<1", "kinetic_energy_and_motion": "S 81%, P 19%; shifts P₂S₆ groups"}, {"frequency_cm-1": 132, "symmetry": "A1", "area_percent_of_strongest": 11, "kinetic_energy_and_motion": "S 92%; bends P₂S₆ groups"}, {"frequency_cm-1": 140, "symmetry": "A2", "area_percent_of_strongest": 12, "kinetic_energy_and_motion": "S 82%; bends P₂S₆ groups"}, {"frequency_cm-1": 140, "symmetry": "A1", "area_percent_of_strongest": 1, "kinetic_energy_and_motion": "S 54%, Hf 41%"}, {"frequency_cm-1": 148, "symmetry": "B2", "area_percent_of_strongest": 4, "kinetic_energy_and_motion": "S 86%"}, {"frequency_cm-1": 153, "symmetry": "B1", "area_percent_of_strongest": 1, "kinetic_energy_and_motion": "S 83%"}, {"frequency_cm-1": 187, "symmetry": "A1", "area_percent_of_strongest": 12, "kinetic_energy_and_motion": "S 70%, P 28%; bends P₂S₆ groups"}, {"frequency_cm-1": 191, "symmetry": "A2", "area_percent_of_strongest": 3, "kinetic_energy_and_motion": "S 76%, P 23%; bends P₂S₆ groups"}, {"frequency_cm-1": 198, "symmetry": "A2", "area_percent_of_strongest": "<1", "kinetic_energy_and_motion": "S 83%, P 17%; bends P₂S₆ groups"}, {"frequency_cm-1": 209, "symmetry": "A1", "area_percent_of_strongest": "<1", "kinetic_energy_and_motion": "S 81%; bends P₂S₆ groups"}, {"frequency_cm-1": 211, "symmetry": "B2", "area_percent_of_strongest": "<1", "kinetic_energy_and_motion": "S 64%, P 27%; bends P₂S₆ groups"}, {"frequency_cm-1": 213, "symmetry": "B1", "area_percent_of_strongest": 3, "kinetic_energy_and_motion": "S 63%, P 26%; bends P₂S₆ groups"}, {"frequency_cm-1": 225, "symmetry": "B1", "area_percent_of_strongest": 6, "kinetic_energy_and_motion": "S 71%, P 18%; bends P₂S₆ groups"}, {"frequency_cm-1": 225, "symmetry": "B2", "area_percent_of_strongest": 3, "kinetic_energy_and_motion": "S 68%, P 21%"}, {"frequency_cm-1": 256, "symmetry": "A1", "area_percent_of_strongest": 15, "kinetic_energy_and_motion": "S 94%; bends P₂S₆ groups"}, {"frequency_cm-1": 264, "symmetry": "B1", "area_percent_of_strongest": 5, "kinetic_energy_and_motion": "S 85%; bends P₂S₆ groups"}, {"frequency_cm-1": 270, "symmetry": "B2", "area_percent_of_strongest": 1, "kinetic_energy_and_motion": "S 82%; bends P₂S₆ groups"}, {"frequency_cm-1": 275, "symmetry": "A2", "area_percent_of_strongest": "<1", "kinetic_energy_and_motion": "S 92%; bends P₂S₆ groups"}, {"frequency_cm-1": 282, "symmetry": "A1", "area_percent_of_strongest": 22, "kinetic_energy_and_motion": "S 92%; bends P₂S₆ groups"}, {"frequency_cm-1": 295, "symmetry": "B2", "area_percent_of_strongest": 14, "kinetic_energy_and_motion": "S 77%, P 19%; bends P₂S₆ groups"}, {"frequency_cm-1": 296, "symmetry": "B1", "area_percent_of_strongest": 6, "kinetic_energy_and_motion": "S 70%, P 28%; bends P₂S₆ groups"}, {"frequency_cm-1": 302, "symmetry": "A2", "area_percent_of_strongest": 1, "kinetic_energy_and_motion": "S 95%; bends P₂S₆ groups"}, {"frequency_cm-1": 311, "symmetry": "B2", "area_percent_of_strongest": 5, "kinetic_energy_and_motion": "S 78%, P 16%; bends P₂S₆ groups"}, {"frequency_cm-1": 311, "symmetry": "B1", "area_percent_of_strongest": 4, "kinetic_energy_and_motion": "S 83%; bends P₂S₆ groups"}, {"frequency_cm-1": 320, "symmetry": "A2", "area_percent_of_strongest": 5, "kinetic_energy_and_motion": "S 88%; bends P₂S₆ groups"}, {"frequency_cm-1": 334, "symmetry": "A1", "area_percent_of_strongest": 10, "kinetic_energy_and_motion": "S 96%; bends P₂S₆ groups"}, {"frequency_cm-1": 391, "symmetry": "A1", "area_percent_of_strongest": 100, "kinetic_energy_and_motion": "S 82%, P 18%; stretches P–P"}, {"frequency_cm-1": 395, "symmetry": "A2", "area_percent_of_strongest": "<1", "kinetic_energy_and_motion": "S 85%, P 15%"}, {"frequency_cm-1": 448, "symmetry": "B1", "area_percent_of_strongest": 2, "kinetic_energy_and_motion": "S 80%, P 20%; stretches P–S symmetrically"}, {"frequency_cm-1": 448, "symmetry": "B2", "area_percent_of_strongest": 2, "kinetic_energy_and_motion": "S 78%, P 21%; stretches P–S symmetrically"}, {"frequency_cm-1": 554, "symmetry": "A1", "area_percent_of_strongest": 10, "kinetic_energy_and_motion": "P 71%, S 29%; stretches P–S"}, {"frequency_cm-1": 564, "symmetry": "A2", "area_percent_of_strongest": 7, "kinetic_energy_and_motion": "P 77%, S 23%; stretches P–S"}, {"frequency_cm-1": 571, "symmetry": "B2", "area_percent_of_strongest": "<1", "kinetic_energy_and_motion": "P 62%, S 38%; stretches P–S antisymmetrically"}, {"frequency_cm-1": 572, "symmetry": "B1", "area_percent_of_strongest": "<1", "kinetic_energy_and_motion": "P 61%, S 38%; stretches P–S antisymmetrically"}, {"frequency_cm-1": 580, "symmetry": "A1", "area_percent_of_strongest": "<1", "kinetic_energy_and_motion": "P 67%, S 32%; stretches P–S antisymmetrically"}, {"frequency_cm-1": 596, "symmetry": "A2", "area_percent_of_strongest": "<1", "kinetic_energy_and_motion": "P 62%, S 38%; stretches P–S antisymmetrically"}, {"frequency_cm-1": 596, "symmetry": "A1", "area_percent_of_strongest": "<1", "kinetic_energy_and_motion": "P 60%, S 40%; stretches P–S antisymmetrically"}, {"frequency_cm-1": 601, "symmetry": "B1", "area_percent_of_strongest": "<1", "kinetic_energy_and_motion": "P 58%, S 42%; stretches P–S antisymmetrically"}, {"frequency_cm-1": 601, "symmetry": "B2", "area_percent_of_strongest": "<1", "kinetic_energy_and_motion": "P 58%, S 42%; stretches P–S antisymmetrically"}, {"frequency_cm-1": 620, "symmetry": "A2", "area_percent_of_strongest": 3, "kinetic_energy_and_motion": "P 62%, S 38%; stretches P–S antisymmetrically"}], "optical_modes_by_where_symmetry_allows_them": {"Raman": "13A2", "Raman and infrared": "12A1 + 13B1 + 13B2"}, "mean_electronic_permittivity": 4.79}, "ground_state": {"method": "r²SCAN+rVV10", "program": "dft", "energy_above_hull_meV_per_atom": 0, "magnetic_order": "none"}, "notes_on_the_results": {"notes": ["Its lines under 50 cm⁻¹ aren't counted among the strongest, in the shares or in the efficiencies. They lie close to the laser's own line, and their areas go nearly as the inverse square of an unsure frequency. As calculated, and in percent of the strongest line above 50 cm⁻¹, those areas are 2 at 29 and under 1 at 45 cm⁻¹.", "In the vibration at 391 cm⁻¹, with the largest move of an atom taken as 0.1 Å, the first-order changes of length include +0.05 to +0.08 Å for P–S (2.02 to 2.03 Å long), +0.15 Å for P–P (2.22 Å long) and −0.05 to +0.04 Å for Hf–S (2.54 to 2.55 Å long).", "For the three strongest lines above 50 cm⁻¹, the sites with at least 15% of the kinetic energy are: S2 (31%), S1 (27%), S3 (24%) and P (18%) in the A1 line at 391 cm⁻¹; S2 (75%) in the A1 line at 282 cm⁻¹; S3 (52%) and S1 (40%) in the A1 line at 256 cm⁻¹. An element's sites are numbered in the structure's order.", "With a least direct gap of only 2.70 eV in r²SCAN+rVV10, the Raman strengths are rough, and in our test a gap of 1.2 eV gave ZnO the wrong strongest line. They grow fast as a gap narrows, so any error in the gap shows in them, and a laser of 2.33 eV that is near the real gap, or above it, gives other strengths, by resonance.", "In its harmonic spectrum, by frozen waves, a mode at Γ or on the zone's boundary is too soft, beside the calculation's noise, to be sure of its frequency or that it's real."]}, "run_times": {"this_property": ["r²SCAN+rVV10 finite-difference Γ-point phonons with their ground state (18 atoms, 32 k-points): 2.0 min on 16 vCPUs (AMD EPYC).", "r²SCAN DFPT permittivity and Born charges with their ground state (18 atoms, 32 k-points, further k-points of its own for the field's response): 76 s on 4 vCPUs (Intel Xeon Platinum 8488C).", "r²SCAN DFPT Raman tensors and χ⁽²⁾ with their ground state (18 atoms, 24 k-points, further k-points of its own for the field's response): 3.2 min on 16 vCPUs (AMD EPYC).", "Together these used 89 vCPU-minutes."]}}